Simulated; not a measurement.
{"formula": "Ba3HfF10", "space_group": "Cmcm", "property": "point defect", "of": {"defect": "interstitial H"}, "method": {"name": "HSE06 supercell at one k-point, with the atoms held where r²SCAN left them after a search in PBEsol, and corrected for its size", "program": "VASP 6.6.1, with our DFT code for the band gap and the permittivities, and pydefect 0.10.1 for the correction", "known_error": "Hydrogen's levels were 0.09 eV from measured ones on average in eight semiconductors, though in wide gaps it came out deep where a shallow state is also seen."}, "notes": ["Charges from +1 to −1 were calculated, in a supercell of 56 atoms whose images lie 10.6 Å apart. There, at one mean-value k-point, away from Γ, VASP relaxed eleven defect structures with PBEsol, and then, with r²SCAN, the best at each charge that the defect held. A relaxation stops, often at its first step in the second functional, once it is predicted to gain under 4 meV more in the first or 8 meV in the second, and that gain is counted. One that runs out of steps may have up to 50 meV left. The size correction (after Kumagai and Oba) uses a static permittivity of 8.1 to 13.9 by axis.", "VASP then ran HSE06 on three of the defect's structures and on the perfect cell, with the atoms held. Those are the states that were stable in r²SCAN or might become so, and the hybrid hasn't tested any other charge. The valence-band top is the perfect cell's highest level, moved by r²SCAN's step from its k-point to the true top, and the gap of 9.0 eV is HSE06's by our DFT code. These values leave out spin–orbit coupling, which hardly changes the ground state's gap.", "Only its likeliest places were calculated, so a lower one may have been missed. Only the nearest neighbours are listed, so longer bonds may be left out.", "The remaining notes are on the crystal's structure and ground state.", "The gap of a halide in r²SCAN is typically 25 to 35% too narrow, by our tests."], "caution": "Some of these results are doubtful; see the notes after them.", "values": {"host_band_gap_eV": 8.95, "stable_charges": [1, -1], "transition_levels": [{"charges": "+1/-1", "above_valence_band_eV": 5.99, "below_conduction_band_eV": 2.96}]}, "structure": {"cell": {"a": 10.964, "b": 13.302, "c": 6.084}, "sites": [["Ba", "4c", 0, 0.1117, 0.25], ["Ba", "8g", 0.2133, 0.3884, 0.25], ["Hf", "4c", 0, 0.68, 0.25], ["F", "8e", 0.1387, 0, 0], ["F", "8f", 0, 0.3976, 0.0394], ["F", "8g", 0.1621, 0.5961, 0.25], ["F", "16h", 0.1165, 0.2315, 0.5412]], "relaxed_in": "r²SCAN", "starting_structure": "a guess, made by putting other elements into another crystal's structure, and relaxing or resizing it with learned potentials"}, "ground_state": {"method": "r²SCAN", "program": "our DFT code", "energy_above_hull_meV_per_atom": 4, "magnetic_order": "none"}, "notes_on_the_results": {"notes": ["As the Fermi level rises through the gap, the defect's charge goes from +1 to −1. (+1/−1) lies 5.99 eV above the valence-band top and 2.96 eV below the conduction-band bottom. It takes more than one electron at once (negative U), and there the charge 0 lies 1.04 eV higher.", "Counting from the valence-band top, the study from r²SCAN's energies, in the same gap, has (+1/−1) at 5.85 eV.", "At a charge of +1, it has 2 F at 1.14 Å. At a charge of −1, it has 1 Hf at 1.95 Å and 4 F at 2.29 to 2.32 Å.", "HSE06 often makes so wide a gap too narrow, by a few tenths of an eV or, in the widest, by over 2 eV, so levels may lie further from one edge or both than is given, and one just inside the true gap may be missed."]}, "run_times": {"this_property": ["Our DFT code, r²SCAN single point (28 atoms, 24 k-points): 13 s on 4 vCPUs (AMD EPYC).", "Our DFT code, HSE06 single point with band energies (28 atoms, 3×3×3 k-mesh, bands at 1 k-point): 2.8 min on 16 vCPUs (AMD EPYC).", "Our DFT code, r²SCAN single point with band energies (28 atoms, 54 k-points, bands at 4 k-points): 26 s on 4 vCPUs (AMD EPYC).", "Our DFT code, r²SCAN DFPT Γ-point phonons, permittivity and Born charges with their ground state (28 atoms, 24 k-points, further k-points of its own for the field's response): 64 s on 16 vCPUs (AMD EPYC).", "pydefect, finite-size charge corrections, 13 runs: 2 to 3 s each on 4 vCPUs (AMD EPYC), summing to 28 s.", "Its runs, timed or not, include those on the perfect crystal, and the semilocal search for the defect's structures."]}}